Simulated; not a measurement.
{"formula": "Ba3OSeS", "space_group": "P2_1/m", "property": "band gap", "method": {"name": "HSE06, without phonons or spin–orbit coupling, but for the values that name the coupling", "program": "dft", "known_error": "In our tests on 150 semiconductors to which it gave 1 to 4 eV, HSE06 missed the measured gap by 0.3 eV on average, and was up to about 1 eV too narrow in ionic ones."}, "notes": ["In our tests on 16 gaps under 4 eV, HSE06 with the coupling was 0.2 eV narrower than measured on average, and it can be 1 eV narrower in an ionic crystal.", "Coordinates of k are in the reciprocal axes of the conventional cell."], "values": {"band_gap_eV": 2.65, "gap_type": "direct", "valence_top_at": "Γ", "conduction_bottom_at": "Γ", "least_direct_gap_eV": 2.65, "band_gap_with_spin_orbit_eV": 2.59}, "structure": {"cell": {"a": 9.247, "b": 4.479, "c": 9.957, "beta": 101.39}, "sites": [["Ba", "2e", 0.0775, 0.25, 0.3385], ["Ba", "2e", 0.3289, 0.25, 0.986], ["Ba", "2e", 0.596, 0.25, 0.3416], ["O", "2e", 0.5929, 0.25, 0.1017], ["Se", "2e", 0.686, 0.25, 0.719], ["S", "2e", 0.1564, 0.25, 0.6499]], "relaxed_in": "r²SCAN+rVV10", "starting_structure": "a calculated one from the Alexandria database"}, "ground_state": {"method": "r²SCAN+rVV10", "program": "dft", "energy_above_hull_meV_per_atom": 104, "band_gap_eV": 1.91, "magnetic_order": "none"}, "notes_on_the_results": {"notes": ["The valence bands are as high at the zone-boundary point k = (0, 0, 0.5), to within 0.01 eV.", "The gap with spin–orbit coupling is HSE06's, less the 0.06 eV that the coupling takes from the gap in r²SCAN on this structure."]}, "run_times": {"this_property": ["HSE06 single point with band energies (12 atoms, 30 k-points, bands at 7 k-points): 22 s on 16 vCPUs (AMD EPYC).", "r²SCAN single point, 2 runs (12 atoms): 11 s (30 k-points) and 21 s (100 k-points) on 4 vCPUs (AMD EPYC).", "r²SCAN single point with band energies (12 atoms, 30 k-points, bands at 68 k-points): 11 s on 16 vCPUs (AMD EPYC).", "r²SCAN single point with band energies (12 atoms, 30 k-points, bands at 15 k-points): 14 s on 4 vCPUs (AMD EPYC).", "r²SCAN+SOC single point with band energies (12 atoms, 30 k-points, with a search for the band edges over many further k-points): 16 s on 16 vCPUs (AMD EPYC).", "Together these used 16 vCPU-minutes.", "Of these, the runs added for a study of the band edges with spin–orbit coupling (methods run: r²SCAN, r²SCAN+SOC) used 10 vCPU-minutes.", "A calculation may also rest on runs that weren't added for it."]}}